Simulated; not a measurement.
{"formula": "Ba2MnPdO6", "space_group": "R-3m", "property": "Bader charges", "method": {"name": "r²SCAN+U (U = 1.7 eV on Mn), with Bader's analysis of the density", "program": "our DFT code", "known_error": "In our tests on over 100 crystals, our DFT code's and VASP's mean charges of an element differed by 0.01 e in the median, and by about 0.3 e at most, in perchlorates, where our DFT code's match a calculation with all the electrons."}, "notes": ["Sites are numbered by element in the order of the structure's list, and are given only where an element's atoms differ by 0.05 e or more.", "A Bader charge is not an oxidation state: in a salt it's usually smaller, and in an alloy it also counts how the atoms share the space.", "Our own script averages the atoms' charges, and gives any maximum of the density on a bond between two like atoms of a non-metal or metalloid to those atoms.", "The remaining notes are on the crystal's structure and ground state.", "In our tests on oxides, the gap in r²SCAN with a U missed measured ones by 0.5 eV on average, and was about as often too wide as too narrow.", "r²SCAN+U can choose the wrong magnetic order, or give one to a crystal that really has none."], "caution": "The crystal's structure or ground state is in some doubt; see the notes after the results.", "structure": {"cell": {"a": 5.717, "c": 28.336}, "sites": [["Ba", "6c", 0, 0, 0.1227], ["Ba", "6c", 0, 0, 0.2902], ["Mn", "3a", 0, 0, 0], ["Mn", "3b", 0, 0, 0.5], ["Pd", "6c", 0, 0, 0.4099], ["O", "18h", 0.149, 0.851, 0.4574], ["O", "18h", 0.1569, 0.8431, 0.04]], "relaxed_in": "r²SCAN+U (U = 1.7 eV on Mn)", "starting_structure": "a calculated one from the Alexandria database"}, "values": {"mean_charges_e": {"Ba": 1.62, "Mn": 1.97, "Pd": 1.43, "O": -1.11}, "charges_of_unlike_sites_e": {"Mn1": 2.01, "Mn2": 1.93, "O1": -1.05, "O2": -1.16}, "mean_basin_volumes_Å3": {"Ba": 21.8, "Mn": 6.7, "Pd": 10.7, "O": 12.1}}, "ground_state": {"method": "r²SCAN+U", "program": "our DFT code", "energy_above_hull_meV_per_atom": 52, "magnetic_order": "antiferromagnetic", "kind_of_order_is_decided_in_this_method": false}, "notes_on_the_results": {"notes": ["The remaining notes are on the crystal's structure and ground state.", "The magnetic order is undecided, since the lowest states are too close to rank with confidence."]}, "run_times": {"this_property": ["Our DFT code, r²SCAN+U single point with Bader charges (40 atoms, 100 k-points, spin-polarised): 2.5 min on 16 vCPUs (AMD EPYC)."]}}